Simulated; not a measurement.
{"formula": "LaCeSi", "space_group": "I4/mmm", "property": "plasma frequency and Fermi velocity", "method": {"name": "r²SCAN", "program": "The DFT code and BoltzTraP2 26.3.1", "known_error": "In our tests on 28 metals, its plasma frequencies missed the measured ones by 13% in the median and were mostly too high, most of all in the magnets Fe and FeSn, at 1.7 and 2.6 times the measured."}, "notes": ["BoltzTraP2 interpolated the bands from 302 irreducible k-points. The sums over the Fermi surface are at 300 K, without spin–orbit coupling. The plasma frequency is Drude's, unscreened. All electrons are taken to have one mean free path λ, which isn't calculated. Correlations that make electrons heavier are left out.", "These are the figures of the magnetic order that is given, and can change much with that order.", "Where Ce's 4f states lie at the Fermi level, their correlation can make the real velocity and plasma frequency far lower.", "The remaining notes are on the crystal's structure and ground state.", "r²SCAN leaves the 4f electron of trivalent Ce at the Fermi level, which can make an insulator a metal. A partly filled 4f shell has several states in r²SCAN, and a calculation can end in one that is up to 0.1 eV per atom above the lowest.", "r²SCAN can give a metal moments that are too large, or that the real one lacks, and can choose the wrong order."], "caution": "The crystal's structure or ground state is in some doubt; see the notes after the results.", "values": {"plasma_frequency_eV": 2.24, "rms_fermi_velocity_1e5_m_per_s": 2.19, "resistivity_times_mean_free_path_1e-16_ohm_m2": 24.6, "lowest_plasma_frequency_eV": 1.77, "highest_plasma_frequency_eV": 2.44, "resistivity_times_mean_free_path_along_best_axis_1e-16_ohm_m2": 21.8, "resistivity_times_mean_free_path_along_worst_axis_1e-16_ohm_m2": 33.2, "spin_polarisation_of_current_percent": -35}, "structure": {"cell": {"a": 4.412, "c": 17.045}, "sites": [["La", "4e", 0, 0, 0.1803], ["Ce", "4c", 0, 0.5, 0], ["Si", "4e", 0, 0, 0.3707]], "relaxed_in": "r²SCAN", "starting_structure": "a calculated one from the Alexandria database"}, "ground_state": {"method": "r²SCAN", "program": "dft", "energy_above_hull_meV_per_atom": 6, "magnetic_order": "ferromagnetic"}, "notes_on_the_results": {"notes": ["The plasma frequency is 2.44 eV in the ab plane and 1.77 along c, with a root mean square of 2.24.", "The resistivity times λ is 21.8 × 10⁻¹⁶ Ω m² in the ab plane and 33.2 along c, with a harmonic mean of 24.6.", "The mean plasma frequency is 1.28 eV for the majority spin and 1.84 eV for the minority spin, which add in squares. In these sums the two spins have 0.66 and 0.45 states per eV and atom, with root-mean-square velocities of 1.62 and 2.83 × 10⁵ m/s. With one relaxation time, the current's spin polarisation is 35%, in favour of the minority spin.", "The remaining notes are on the crystal's structure and ground state.", "The crystal lies 6 meV per atom above another structure of this formula, one built by analogy with a form of LaScSi, in space group Imm2."]}, "run_times": {"this_property": ["r²SCAN single point with band energies, 5 runs (6 atoms, 512 k-points, spin-polarised): from 13 s (bands at 60 k-points) to 33 s (bands at 320 k-points) on 16 vCPUs, summing to 1.9 min.", "BoltzTraP2, band interpolation and Boltzmann transport, 3 runs (6 atoms): from 6 s (14 bands, 60 irreducible k-points) to 7 s (15 bands, 157 irreducible k-points) on 4 vCPUs (Intel Xeon), summing to 19 s.", "Together these used 31 vCPU-minutes."]}}